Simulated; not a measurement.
{"formula": "CuBe2GaSe4", "space_group": "I-42m", "property": "orbital make-up of the electronic states", "method": {"name": "r²SCAN, with Löwdin's projections of the states", "program": "our DFT code", "known_error": "In our tests on 61 crystals, our DFT code and VASP agreed within 0.05 eV on a centre and 1 point on a share nine times in ten, but another choice of orbitals often changes a share by 10 to 60% of itself, and typically moves a centre by 0.1 eV, or by 0.3 for an early metal's d and 0.7 for a metal's p."}, "notes": ["Our DFT code projects the states on free atoms' orbitals, made orthogonal by Löwdin's method, and our own script averages over energy, so counts and shares are approximate.", "A shell's centre is the mean energy of the middle 80% of its filled states, over all its element's atoms, and its marks are the means around their 10% and 90% points. Its count includes its share of the bonds, so a formally empty shell has one too.", "Energies are from the valence-band top, and states are counted down to −12 eV, or −17 for Ga 4s, Ga 4p and Se 4p. A shell may have gaps between its marks, so its centre is a mean and needn't be a level. Weight in a distant band can pull a mark far out, and the centre too.", "The shares of the highest filled and the lowest empty state are means over any states that are degenerate with them. Those within 0.3 eV can differ, since a flatter band nearby can outweigh that state.", "The rest of the states lies in shells that aren't named, such as most elements' outer s, or in no orbital, as between the atoms. Most metals' empty p shells aren't projected on, so their neighbours' counts and shares take in part of that weight.", "These states are calculated without spin–orbit coupling, which would split Se 4p.", "The remaining notes are on the crystal's structure and ground state.", "r²SCAN puts Cu's and Ag's filled d levels too high, so such a compound's gap is typically 0.6 to 1.1 eV too narrow, and can close."], "structure": {"cell": {"a": 5.37, "c": 10.769}, "sites": [["Cu", "2a", 0, 0, 0], ["Be", "4d", 0, 0.5, 0.25], ["Ga", "2b", 0, 0, 0.5], ["Se", "8i", 0.248, 0.248, 0.1355]], "relaxed_in": "r²SCAN", "starting_structure": "a calculated one, made by putting other elements into a structure from the Materials Project or the Crystallography Open Database and relaxing it with the learned potential PET-OMat"}, "values": {"filled_shells": {"Cu 3d": {"electrons_per_atom": 9.8, "centre_eV": -1.5, "lower_mark_eV": -3.2, "upper_mark_eV": -0.5}, "Ga 4s": {"electrons_per_atom": 1.0, "centre_eV": -7.61, "lower_mark_eV": -14.2, "upper_mark_eV": -4.2}, "Ga 4p": {"electrons_per_atom": 1.7, "centre_eV": null, "lower_mark_eV": null, "upper_mark_eV": -2.0}, "Se 4p": {"electrons_per_atom": 4.5, "centre_eV": -3.66, "lower_mark_eV": -6.0, "upper_mark_eV": -1.3}}, "shares_within_0.3_eV_of_the_valence_band_top_percent": {"Se 4p": 50, "Cu 3d": 45, "Ga 4p": 1, "the rest": 5}, "shares_within_0.3_eV_of_the_conduction_band_bottom_percent": {"Ga 4s": 35, "Se 4p": 31, "Cu 3d": 2, "Ga 4p": 2, "the rest": 29}, "shares_of_the_highest_filled_state_percent": {"Se 4p": 58, "Cu 3d": 38, "the rest": 4}, "shares_of_the_lowest_empty_state_percent": {"Ga 4s": 40, "Se 4p": 35, "Cu 3d": 3, "the rest": 21}}, "ground_state": {"method": "r²SCAN", "program": "our DFT code", "energy_above_hull_meV_per_atom": 26, "magnetic_order": "none"}, "notes_on_the_results": {"notes": ["Part of Ga 4p lies far down, among the s bands, which pull its lower mark down to −13.7 eV, and can pull its centre too, which comes out at −6.00 eV, so neither is given as a value."]}, "run_times": {"this_property": ["Our DFT code, r²SCAN single point with density of states (8 atoms, 5×5×5 k-mesh, 12×12×12 k-mesh for the density of states): 13 s on 16 vCPUs (AMD EPYC)."]}}